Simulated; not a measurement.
{"fragment": "AlH3(N(CH3)3)", "formula": "AlC3H12N", "covered_by": "hfac*, 4 in the cell, or 2.2 a nm²", "abbreviations": {"hfac": "hexafluoroacetylacetonate, C5HO2F6"}, "face": "θ-CuAl₂(001)", "about": "Part of a network of reactions for the thermal atomic layer deposition of CuAl2 on itself. The slab was cut from the crystal at rev-vdW-DF2's lattice (a = 6.044, c = 4.870 Å), and is 7.1 Å thick, with its lowest 55% of atoms held and Al outermost. In rev-vdW-DF2 it had the lowest surface energy of 29 endings of 9 low-index faces that aren't polar, each in its smallest cell, at chemical potentials midway between those of the film's equilibria with its two neighbouring solids. In rev-vdW-DF2's tests of this slab with Cl, CO and an adatom, a finer k-mesh than the energies' moved an energy of adsorption by up to 0.07 eV (5.8%), a wider cell (where the site was the same) by 0.02 eV (1.8%), and more held layers by 0.10 eV (8.0%), where the percentages are of those energies' mean size. The film is taken to be this form of the crystal, though it may grow in another, or be amorphous.", "method": "Plane-wave PAW DFT in our DFT code. rev-vdW-DF2 made the structures and vibrations, from starts that learned potentials proposed, and r²SCAN+rVV10, optB88-vdW and RPBE are single points on those structures. optB88-vdW is close kin to rev-vdW-DF2, so their agreement shows little. RPBE has no dispersion, so it binds large fragments too weakly, to the slab and to each other. A star marks what is adsorbed. Energies are electronic, with no zero-point energy unless they say so. PET-MAD ran with D3 dispersion. The slab is Al80Cu30, with its lowest 60 atoms held, in a cell of 1.83 nm² by 27.5 Å, with a dipole correction. Its k-mesh is 2×2 shifted for structures and 3×3 for energies, which are extrapolated from a Gaussian smearing of 0.2 eV. Each energy had a search for lower electronic states. rev-vdW-DF2's also tested for a magnet, and the other methods have spin only where it found one. In a bond or a structure the slab's atoms are marked (s) and the layer's (l), and z is from the slab's highest atom under the layer alone. Atoms count as bonded within 1.22 times the sum of their covalent radii plus 0.1 Å, and hollows of different stacking aren't told apart. Wavenumbers are with the slab held still, so by the reduced mass the stretch of a bond to one of its atoms is too low, by up to about half where that atom is much the lighter. The layer is held still too, so the stretch of a heavy atom's bond to one of its light atoms can be several times too low. The layer's copies are spectators, and whatever the equation names is added to them. Every structure has that same count, which stay whole on the slab but are arranged anew, and its energy is taken against the layer alone, as its own search arranged it, which needn't be the lowest way. What is added can squeeze the spectators into the rest of a small cell, which can cost more than on a wide face at this coverage. Only a metal atom that is added, bare or in a complex, may bond to spectators, and not if one of its ligands is their like. Any other bond to one counts as another species, and so as another step. Whether such a layer would form, or last at a process's temperature, isn't tested here.", "the_layer_alone_in_rev-vdW-DF2": {"copies_by_their_bonds": {"C to 1 Al; O to 1 Al; O to 2 Al": 2, "C to 1 Al; O to 2 Al (×2)": 2}}, "known_errors": ["Against 9 binding energies of H, O and small molecules on Ru, Rh and Ir, derived from measurements, the mean absolute error was 0.33 eV (29% of the mean size) in rev-vdW-DF2, 0.49 (43%) in r²SCAN+rVV10, 0.33 (29%) in optB88-vdW and 0.29 (25%) in RPBE. In rev-vdW-DF2, all of them were too strong. RPBE's error is mostly that of NH₃ and two alkanes, which it binds too weakly or not at all. In rev-vdW-DF2, 7 differences between them of over 0.2 eV (0.61 on average) were 25% off, and 100% had the right sign. So rev-vdW-DF2 missed our pass mark (0.2 eV and 25%, with differences under 50% off and 85% right in sign). Trends between faces are barely tested. No measured case had a halogen, a precursor or a large ligand, or was on Mo or a compound.", "In all 26 whole reactions that were checked against tabulated enthalpies (of metal halides, carbonyls and RuO₄), all four methods put the way from the gaseous precursor to the film too far uphill, by a mean 1.6 to 1.9 eV a molecule (47% to 57% of the mean size). Their spread doesn't show this error, and how it's shared among the steps is unknown.", "That check is of clean faces. Among spectators only two values were checked, water's binding among O on Ru and CO's barrier to burning among O on Rh (with 0.44 of a layer, against the measured 0.5), and the mean absolute error was 0.18 eV (20% of the mean size) in rev-vdW-DF2, 0.33 (37%) in r²SCAN+rVV10, 0.18 (21%) in optB88-vdW and 0.27 (30%) in RPBE. These are too few for a pass.", "A lower arrangement may exist. A fragment that is no step's reactant has seldom had such a start.", "Of 161 random states and tops on covered faces, a search twice as long from another seed found one lower by over 0.1 eV for 29 (18%), by 1.12 eV at most, and only a higher one for 25. It found one for 1 of the 2 that had none.", "In 14 random cases with no spin in the narrower cells, VASP's r²SCAN+rVV10 gave the saddles' heights over their two ends within 0.008 eV of this program's on average (1.0% of their mean size), and 0.04 eV at worst."], "search": "The learned potential PET-MAD relaxed 112 starts, and then 64 changes to the lowest. The starts brought the free molecule down onto the layer or into a hole in it, or took its poses from the clean face, so a lower form may lie behind a barrier. Some were set aside, as a spectator broke up (12 starts); it bonded to a spectator (1 start). Another learned potential relaxed the lowest again. DFT relaxed 4 of the proposed structures.", "reaction": "AlH3(N(CH3)3)(g) → AlH3(N(CH3)3)*", "its_energy_eV": {"covered": {"rev-vdW-DF2": -2.02, "r²SCAN+rVV10": -2.47, "optB88-vdW": -2.18, "RPBE": -0.37, "range": "2.10 eV, 119% of their mean size (0.45 eV without RPBE)", "signs": "agree"}, "clean": {"rev-vdW-DF2": -1.75, "r²SCAN+rVV10": -2.0, "optB88-vdW": -1.72, "RPBE": -1.04}}, "rise_from_the_clean_face_eV": {"rev-vdW-DF2": -0.27, "r²SCAN+rVV10": -0.47, "optB88-vdW": -0.45, "RPBE": 0.67, "range": "1.14 eV, 245% of their mean size (0.20 eV without RPBE)", "signs": "differ, but only by RPBE's"}, "entrance": "PET-MAD pressed the molecule through the layer onto the slab and lifted it off in several ways, and DFT relaxed only the highest point of the lowest one or two, with the height of its centre held and springs that keep its bonds from stretching far, which can raise it. A point whose layer then moved by over 0.8 Å is passed over, so the easiest way in may be lower. It lay 6.1 Å from the slab, and at -0.42 eV against the free molecule in rev-vdW-DF2. So no clear barrier over the gas was seen, but the potential may hide one further in. The layer moved by up to 0.4 Å in that relaxation, so a point further in may lie higher.", "in_rev-vdW-DF2": {"bonded": "Al to 4 Al and 1 Cu; H to 1 Al (×3); Al to a spectator's O", "bonded_on_the_clean_face": "Al to 4 Al and 1 Cu; H to 1 Al (×3)", "bonds_to_the_slab_Å": {"Al1–Al(s)": [2.86, 2.92, 2.98, 3.02], "Al1–Cu(s)": [2.92], "H15–Al(s)": [1.78], "H16–Al(s)": [1.75], "H17–Al(s)": [1.79]}, "own_bonds_Å": {"Al1–N6": 2.08, "C2–N6": 1.49, "N6–C7": 1.49, "N6–C11": 1.49, "Al1–H15": 1.75, "Al1–H16": 1.75, "Al1–H17": 1.73}, "bader_charge_e": -0.06, "bader_charges_e": {"Al1": 2.29, "C2": 0.28, "N6": -1.13, "C7": 0.28, "C11": 0.28}, "work_function_eV": {"the_layer_alone": 5.06, "with_it": 4.3}, "wavenumbers_cm-1": "77 96 107 142 174 200 262 283 295 313 335 349 416 441 512 605 736 790 806 968 975 1040 1083 1086 1129 1134 1149 1214 1220 1225 1247 1328 1395 1398 1427 1435 1438 1440 1453 1457 1463 1473 2944 2945 2948 3038 3042 3050 3084 3092 3104", "to_the_nearest_spectators_Å": ["Al1–O(l) 1.90", "H14–F(l) 2.27", "H3–F(l) 2.39"], "structure_Å": "Al1 0.00 0.00 1.63; C2 1.18 0.81 4.15; H3 1.82 -0.08 4.12; H4 1.61 1.60 3.52; H5 1.10 1.18 5.19; N6 -0.18 0.45 3.66; C7 -0.76 -0.58 4.57; H8 -0.93 -0.12 5.56; H9 -1.72 -0.93 4.17; H10 -0.07 -1.42 4.68; C11 -1.08 1.64 3.74; H12 -0.99 2.09 4.74; H13 -2.11 1.32 3.57; H14 -0.79 2.37 2.98; H15 1.63 -0.64 1.52; H16 0.73 1.57 1.40; H17 -1.56 0.68 1.32; Cu(s) -0.02 -0.08 -1.29; Al(s) -1.74 1.49 -0.28; Al(s) 1.36 1.80 -0.23; Al(s) -1.53 -1.79 -0.25; Al(s) 1.87 -1.26 -0.13; O(l) -0.62 -1.78 1.46; F(l) 0.81 3.98 3.06; F(l) 4.01 -0.86 4.64"}, "notes": ["Some of the clean face's values are from a cell of another width."], "notes_on_the_results": {"doubts": ["AlH3(N(CH3)3)*, with the layer, moves an atom of the slab by about 0.9 Å, so it doesn't simply lie on the face as that was cut."]}, "run_times": ["a search for a fragment's layers with the learned potential PET-MAD (208 atoms): 3,384 s on 16 vCPUs (AMD EPYC).", "anneals by molecular dynamics, and relaxations with a learned potential, and not DFT (166 atoms): 98 s on one shared H100.", "relaxations with a learned potential, and not DFT, 2 runs (166 to 183 atoms): 2 to 3 s each on one shared H100.", "rev-vdW-DF2 relaxation of a slab in our DFT code, 9 runs (166 to 183 atoms): 114 to 537 s each on 16 vCPUs (AMD EPYC, Intel Xeon).", "rev-vdW-DF2 single point on a slab in our DFT code, with a search for lower electronic states, 5 runs (166 atoms): 53 to 328 s each on 16 vCPUs (AMD EPYC, Intel Xeon).", "a search for a fragment's poses with the learned potential PET-MAD (127 atoms): 2,120 s on 16 vCPUs (Intel Xeon).", "a search for a fragment's poses among spectators with the learned potential PET-MAD (183 atoms): 5,324 s on 16 vCPUs (AMD EPYC).", "a run of our DFT code that needed more memory, 5 runs (166 to 183 atoms): 320 to 847 s each on 16 vCPUs (AMD EPYC, Intel Xeon).", "rev-vdW-DF2 single point on a slab in our DFT code, with a search for lower electronic states, 5 runs (166 to 183 atoms): 151 to 572 s each on 32 vCPUs (AMD EPYC, Intel Xeon).", "r²SCAN+rVV10 single point on a slab in our DFT code, with a search for lower electronic states, 5 runs (166 to 183 atoms): 339 to 1,025 s each on 16 vCPUs (AMD EPYC, Intel Xeon).", "optB88-vdW single point on a slab in our DFT code, with a search for lower electronic states, 5 runs (166 to 183 atoms): 150 to 343 s each on 16 vCPUs (AMD EPYC, Intel Xeon).", "RPBE single point on a slab in our DFT code, with a search for lower electronic states, 5 runs (166 to 183 atoms): 117 to 290 s each on 16 vCPUs (AMD EPYC, Intel Xeon).", "rev-vdW-DF2 force constants of an adsorbate by finite differences in our DFT code, 3 runs (183 atoms): 1,114 to 2,363 s each on 16 vCPUs (AMD EPYC, Intel Xeon).", "rev-vdW-DF2 relaxation with a molecule's height held in our DFT code, with the learned potential PET-MAD choosing the steps, 2 runs (183 atoms): 268 to 280 s each on 16 vCPUs (AMD EPYC, Intel Xeon)."]}